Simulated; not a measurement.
{"material": "ZrO2 with Ni on 6.25% of the cation sites and compensating vacancies on 3.12% of the O sites, stress-free", "series": ["ZrO2 with 2 X on cation sites and 2 anion vacancies, in a cell of 32 formula units, stress-free: the element X changes", "Fluorite oxides with 2 Ni on cation sites and 2 anion vacancies, in a cell of 32 formula units, stress-free: the host changes", "ZrO2 with n Ni on cation sites and n anion vacancies, in a cell of 32 formula units, stress-free: the number n changes"], "method": "Plane-wave PAW DFT in our DFT code, with static nuclei, in a neutral periodic cell of 32 formula units, Zr30Ni2O62. Structures were searched with the learned potential PET-MAD, which also proposed the steps, and relaxed on r²SCAN+rVV10's forces at the k-point (¼, ¼, ¼). Values in r²SCAN, PBEsol and LDA are each relaxed again in that functional, on its own lattice, and HSE06's are single points on the r²SCAN+rVV10 structures. Energies, gaps and charges are taken on four k-points that include Γ, after a search for lower electronic states, which also tries spin in the main method, and in the others if the gap is narrow. A gap is between the last filled and the first empty level there, a defect's included. The smooth cutoff is centred at 570 eV, or 510 eV in HSE06. The cell's edges are free and its angles held. The polar phase's long axis is a, its polar and spacer layers alternate along b, and its polar axis is c. Space groups are those of the pure oxides. The starting state was tested for a plateau by relaxing its atoms further, towards 0.001 eV/Å, and then its cell if they moved, and any fall of over 0.5 meV per formula unit was kept. The reversed states and any minimum on a route weren't tested so. The cations are in one fixed quasi-random arrangement. The moments of Ni start high and parallel, and there is no Hubbard U. The search for lower states seldom changes that order, though opposed moments can lie lower, and by unlike amounts in different structures. Coordinations are Hoppe's effective ones, with their weighted bond lengths. The dopants' and vacancies' sites aren't searched again in the reversed state, so it can differ in energy. Uniform reversal is a climbing elastic band on which the rows of anions along c are held in step, as is the ions' net shift along a and b. The atoms are otherwise free. A barrier is its top over the starting state. That top wasn't tested for a second unstable direction, so a lower way may lie beside it. The polarisation is half the charge that a reversal moves along c, by Berry phases. Those phases, and the images' and the reversed state's energies, are at (¼, ¼, ¼). The steepest slope is the field along c at which the band's own path would run downhill throughout. Nothing is relaxed in a field, so it only estimates the intrinsic coercive field. Real films switch by nuclei and moving walls, at lower fields. The free path holds no atoms, and its barrier depends on the cell's size. It was searched with PET-MAD, on which its way between the saddles rests. The other methods have only the saddle that is highest in the main one.", "known_errors": ["The checks against measurements give mean differences, for r²SCAN+rVV10 unless another method is named. Our marks were set beforehand. A value's is in brackets, and changes between compositions or stresses have to be within 50% of their size, with 80% going the right way.", "The polarisation by the tetragonal route, against spontaneous ones inferred from Y-doped HfO2 films: 12% off on 3 values (mark 20%). This met our marks.", "That polarisation, against √3 times the remanent one of (111) HfO2 films with Ce, Y or Zr: 2.1 times as large on 5 values (mark 20%); the changes are 46% off; 2 of 2 go the right way. This missed our marks. A remanent value counts only the part of a film that is polar and switches.", "The steepest slope of a uniform reversal's energy against its polarisation, on the route where it's least, against the coercive fields along c of (111) HfO2 films with Ce, Y or Zr: 7.7 times as large on 5 values (mark 50%). This missed our marks. Films switch by nuclei and moving walls.", "Barriers have no measured values. Other dopants weren't checked, nor the effects of vacancies or strain.", "VASP's r²SCAN+rVV10 differs by 4% on 22 barriers (of 74 meV per formula unit on average).", "In undoped crystals, on 24 barriers (of 106 meV per formula unit on average), the differences from the RPA are 5% for r²SCAN+rVV10, 7% for r²SCAN, 5% for PBEsol, 9% for LDA and 12% for HSE06.", "The free path is searched twice, the second time harder, and the lower sound one is kept. ", "Our DFT code warns that the Berry phases' mesh is coarse, but 2×2×4 k-points changed 15 polarisations by 0.3% at most.", "Another quasi-random arrangement of the dopants changed 48 uniform barriers by 11% on average, and 37 meV per formula unit at most."], "starting_state": {"r²SCAN+rVV10": {"a_b_c_A": [5.243, 5.062, 5.095], "volume_per_cation_site_A3": 33.8, "by_element": {"Ni": {"coordination": 5.0, "bond_A": 2.055, "bader_charge_e": 1.31}, "Zr": {"coordination": 6.5, "bond_A": 2.138, "bader_charge_e": 2.68}, "O": {"coordination": 3.4, "bond_A": 2.134, "bader_charge_e": -1.34}}, "mean_anion_shifts_from_fluorite_A": {"tetragonal_along_a": 0.324, "polar_along_c": 0.231, "antipolar_along_c": 0.243}, "moment_muB": 4.0}, "gap_eV": {"r²SCAN+rVV10": 2.34, "HSE06": 4.4}}, "uniform_reversal": {"by the tetragonal structure": {"motion": "The threefold oxygens go back through their fluorite sites, and the same layers end polar.", "barrier_meV_per_formula_unit": {"r²SCAN+rVV10": 19.5, "r²SCAN": 22.4, "PBEsol": 21.5, "HSE06": 20.3}, "polarisation_uC_per_cm2": {"r²SCAN+rVV10": 44.2, "r²SCAN": 42.7, "PBEsol": 45.3, "LDA": 46.4}, "steepest_slope_as_a_field_there_and_back_MV_per_cm": {"r²SCAN+rVV10": [6.6, 6.2], "r²SCAN": [6.5, 6.9], "PBEsol": [7.6, 7.2], "LDA": [8.1, 6.5]}, "reversed_state's_energy_meV_per_formula_unit": {"r²SCAN+rVV10": 2.6, "r²SCAN": 2.7, "PBEsol": 2.1, "LDA": 2.1}, "r²SCAN+rVV10": {"tetragonal_minimum": "yes", "anions'_mean_travel_against_the_cations_A": 0.484, "effective_charge_of_an_anion_over_that_travel_e": -1.99, "images": {"charge_switched_uC_per_cm2": [0.0, 6.0, 13.0, 21.8, 28.1, 35.0, 43.9, 52.6, 60.7, 68.0, 76.0, 82.5, 88.3], "energy_meV_per_formula_unit": [0.0, 3.2, 8.7, 11.0, 9.6, 4.4, -0.1, 6.8, 16.7, 19.6, 15.0, 6.9, 2.6], "largest_force_left_eV_per_A": 0.07}}, "top": {"r²SCAN+rVV10": {"a_b_c_A": [5.21, 5.086, 5.09], "volume_per_cation_site_A3": 33.72, "by_element": {"Ni": {"coordination": 5.0, "bond_A": 2.052, "bader_charge_e": 1.31}, "Zr": {"coordination": 6.4, "bond_A": 2.137, "bader_charge_e": 2.69}, "O": {"coordination": 3.3, "bond_A": 2.133, "bader_charge_e": -1.34}}, "mean_anion_shifts_from_fluorite_A": {"tetragonal_along_a": 0.282, "polar_along_c": -0.136, "antipolar_along_c": -0.11}, "moment_muB": 4.0}, "gap_eV": {"r²SCAN+rVV10": 2.14, "HSE06": 4.48}}}, "with the layers changing roles": {"motion": "The spacer layers turn polar as the polar ones turn into spacers. Halfway is the Pbcn structure, or the tetragonal one where the antipolar shift vanishes.", "barrier_meV_per_formula_unit": {"r²SCAN+rVV10": 27.9, "r²SCAN": 27.1, "PBEsol": 28.2, "HSE06": 28.9}, "polarisation_uC_per_cm2": {"r²SCAN+rVV10": 42.8, "r²SCAN": 40.8, "PBEsol": 43.2, "LDA": 43.9}, "steepest_slope_as_a_field_there_and_back_MV_per_cm": {"r²SCAN+rVV10": [5.9, 3.8], "r²SCAN": [4.6, 3.9], "PBEsol": [5.4, 4.1], "LDA": [7.9, 3.5]}, "reversed_state's_energy_meV_per_formula_unit": {"r²SCAN+rVV10": 20.4, "r²SCAN": 19.0, "PBEsol": 19.9, "LDA": 23.0}, "antipolar_shift_near_halfway_A": {"r²SCAN+rVV10": 0.02, "r²SCAN": 0.02, "PBEsol": 0.02, "LDA": 0.02}, "r²SCAN+rVV10": {"anions'_mean_travel_against_the_cations_A": 0.469, "effective_charge_of_an_anion_over_that_travel_e": -1.99, "images": {"charge_switched_uC_per_cm2": [0.0, 5.5, 11.0, 16.8, 23.9, 31.0, 37.5, 43.3, 49.9, 57.4, 64.1, 70.7, 75.6, 80.7, 85.6], "energy_meV_per_formula_unit": [0.0, 2.8, 8.2, 12.3, 13.2, 11.9, 9.1, 6.7, 8.7, 16.6, 24.5, 28.0, 26.7, 22.8, 20.4], "largest_force_left_eV_per_A": 0.07}}, "top": {"r²SCAN+rVV10": {"a_b_c_A": [5.224, 5.093, 5.082], "volume_per_cation_site_A3": 33.8, "by_element": {"Ni": {"coordination": 4.5, "bond_A": 2.033, "bader_charge_e": 1.31}, "Zr": {"coordination": 6.3, "bond_A": 2.132, "bader_charge_e": 2.69}, "O": {"coordination": 3.3, "bond_A": 2.13, "bader_charge_e": -1.34}}, "mean_anion_shifts_from_fluorite_A": {"tetragonal_along_a": 0.301, "polar_along_c": -0.151, "antipolar_along_c": 0.155}, "moment_muB": 4.0}, "gap_eV": {"r²SCAN+rVV10": 2.26, "HSE06": 4.4}}}, "across the cation planes": {"motion": "The threefold oxygens go on through a plane of cations, by the Pbcm structure. That moves charge the opposite way to the other two routes.", "barrier_meV_per_formula_unit": {"r²SCAN+rVV10": 142.6, "r²SCAN": 150.8, "PBEsol": 139.3, "LDA": 139.1, "HSE06": 166.9}, "polarisation_uC_per_cm2": {"r²SCAN+rVV10": 70.5, "r²SCAN": 71.3, "PBEsol": 70.4}, "no_polarisation": {"LDA": "The gap falls under 0.15 eV on this route."}, "steepest_slope_as_a_field_there_and_back_MV_per_cm": {"r²SCAN+rVV10": [24.4, 10.7], "r²SCAN": [25.1, 11.1], "PBEsol": [23.6, 10.5]}, "reversed_state's_energy_meV_per_formula_unit": {"r²SCAN+rVV10": 27.8, "r²SCAN": 28.1, "PBEsol": 26.8, "LDA": 27.4}, "r²SCAN+rVV10": {"anions'_mean_travel_against_the_cations_A": 0.771, "effective_charge_of_an_anion_over_that_travel_e": -1.99, "images": {"charge_switched_uC_per_cm2": [0.0, 8.2, 16.7, 28.9, 43.8, 62.1, 85.7, 108.3, 125.1, 134.7, 141.1], "energy_meV_per_formula_unit": [0.0, 13.6, 56.4, 98.3, 127.2, 142.5, 118.9, 72.6, 37.8, 31.7, 27.8], "largest_force_left_eV_per_A": 0.07}}, "top": {"r²SCAN+rVV10": {"a_b_c_A": [5.265, 5.013, 5.038], "volume_per_cation_site_A3": 33.24, "by_element": {"Ni": {"coordination": 4.8, "bond_A": 2.034, "bader_charge_e": 1.3}, "Zr": {"coordination": 6.1, "bond_A": 2.126, "bader_charge_e": 2.67}, "O": {"coordination": 3.1, "bond_A": 2.111, "bader_charge_e": -1.33}}, "mean_anion_shifts_from_fluorite_A": {"tetragonal_along_a": 0.326, "polar_along_c": 0.564, "antipolar_along_c": 0.547}, "moment_muB": 4.0}, "gap_eV": {"r²SCAN+rVV10": 2.42, "HSE06": 4.51}}}}, "easiest_uniform_route": {"r²SCAN+rVV10": "by the tetragonal structure", "r²SCAN": "by the tetragonal structure", "PBEsol": "by the tetragonal structure", "HSE06": "by the tetragonal structure"}, "lowest_free_path_found": {"search": "PET-MAD relaxed 14 paths, towards 3 reversed states. The one that was kept, by its r²SCAN+rVV10 top, began as the route by the tetragonal structure, taken as a moving front. It has 2 high summits in PET-MAD, of which r²SCAN+rVV10 refined 1.", "barrier_meV_per_formula_unit": {"r²SCAN+rVV10": 17.2, "r²SCAN": 18.2, "PBEsol": 17.3, "LDA": 12.9, "HSE06": 18.3}, "r²SCAN+rVV10": {"barrier_eV_per_cell": 0.55, "barrier_over_the_lowest_uniform_one": 0.88, "rows_of_oxygen_at_the_top": {"under a fifth of the way": 0, "on their way": 6, "over four fifths of the way": 2}}, "top": {"r²SCAN+rVV10": {"a_b_c_A": [5.21, 5.088, 5.088], "volume_per_cation_site_A3": 33.72, "by_element": {"Ni": {"coordination": 4.8, "bond_A": 2.041, "bader_charge_e": 1.31}, "Zr": {"coordination": 6.4, "bond_A": 2.138, "bader_charge_e": 2.69}, "O": {"coordination": 3.3, "bond_A": 2.134, "bader_charge_e": -1.34}}, "mean_anion_shifts_from_fluorite_A": {"tetragonal_along_a": 0.283, "polar_along_c": -0.14, "antipolar_along_c": -0.115}, "moment_muB": 4.0}, "gap_eV": {"r²SCAN+rVV10": 2.02, "HSE06": 4.41}}}, "changes": {"from": "ZrO2, stress-free", "the barrier to uniform reversal by the tetragonal structure, in meV per formula unit": {"r²SCAN+rVV10": -22.7, "r²SCAN": -18.4, "PBEsol": -20.0, "HSE06": -20.8, "methods_agree_on_the_sign": "yes"}, "the barrier to uniform reversal with the layers changing roles, in meV per formula unit": "Not compared, as the two cases' bands pass by different structures halfway.", "the barrier to uniform reversal across the cation planes, in meV per formula unit": {"r²SCAN+rVV10": 13.5, "r²SCAN": 8.4, "PBEsol": 4.5, "LDA": 8.4, "HSE06": 3.1, "methods_agree_on_the_sign": "yes"}, "the barrier on the lowest free path found, in meV per formula unit": {"r²SCAN+rVV10": -25.0, "r²SCAN": -22.6, "PBEsol": -24.3, "LDA": -25.4, "HSE06": -22.6, "methods_agree_on_the_sign": "yes", "note": "The two paths differ in kind, as only one has its rows in step at its top."}, "the polarisation that reverses by the tetragonal structure, in μC/cm²": {"r²SCAN+rVV10": -9.5, "r²SCAN": -9.0, "PBEsol": -9.2, "LDA": -10.0, "methods_agree_on_the_sign": "yes"}, "the polarisation that reverses across the cation planes, in μC/cm²": {"r²SCAN+rVV10": 4.0, "r²SCAN": 3.5, "PBEsol": 4.2, "methods_agree_on_the_sign": "yes among these, but there is no value in LDA"}}, "r²SCAN+rVV10_structure_at_the_top_by_the_tetragonal_structure": {"cell_A": [[10.421, 0.0, 0.0], [0.0, 10.173, 0.0], [0.0, 0.0, 10.179]], "fractional_positions": {"Ni": "0.9948 0.9897 0.0303; 0.2747 0.5359 0.2754", "Zr": "0.9973 0.0044 0.5173; 0.9881 0.2372 0.2536; 0.0028 0.2470 0.7710; 0.0005 0.5002 0.0317; 0.9892 0.5112 0.5253; 0.0101 0.7494 0.2666; 0.0100 0.7497 0.7859; 0.2565 0.0100 0.2749; 0.2536 0.9921 0.7719; 0.2198 0.2209 0.0116; 0.2480 0.2401 0.5355; 0.2599 0.5056 0.7810; 0.2449 0.7397 0.0316; 0.2362 0.7413 0.5268; 0.4851 0.0098 0.0262; 0.4928 0.0019 0.5226; 0.5057 0.2476 0.2825; 0.5003 0.2525 0.7743; 0.5112 0.5117 0.0112; 0.4885 0.5059 0.5196; 0.5114 0.7462 0.2727; 0.5077 0.7508 0.7699; 0.7566 0.0005 0.2703; 0.7652 0.0083 0.7743; 0.7316 0.2415 0.0252; 0.7407 0.2424 0.5273; 0.7619 0.5054 0.2736; 0.7651 0.5104 0.7766; 0.7491 0.7584 0.0190; 0.7439 0.7471 0.5265", "O": "0.1260 0.1031 0.1501; 0.1084 0.1497 0.3970; 0.1453 0.1135 0.6479; 0.0973 0.1066 0.8980; 0.1046 0.3530 0.1280; 0.0895 0.3552 0.6001; 0.1606 0.3488 0.8635; 0.1520 0.6089 0.1526; 0.1061 0.6218 0.4022; 0.1414 0.6116 0.6518; 0.1131 0.6081 0.9026; 0.0912 0.8442 0.1146; 0.1605 0.8768 0.3847; 0.0855 0.8621 0.6305; 0.1751 0.8408 0.8673; 0.3768 0.1557 0.1429; 0.3577 0.1362 0.3984; 0.3924 0.1329 0.6456; 0.3491 0.1259 0.8918; 0.3854 0.3926 0.3694; 0.3418 0.3845 0.6387; 0.4014 0.3815 0.9009; 0.4016 0.6186 0.1443; 0.3634 0.6518 0.3988; 0.3908 0.6297 0.6472; 0.3667 0.6324 0.8958; 0.3364 0.8959 0.1244; 0.4207 0.9021 0.3631; 0.3392 0.8866 0.6215; 0.4181 0.8924 0.8731; 0.6272 0.1160 0.1508; 0.6068 0.1164 0.3999; 0.6420 0.1154 0.6496; 0.5980 0.1258 0.9001; 0.5718 0.3630 0.1302; 0.6629 0.3581 0.3740; 0.5815 0.3554 0.6198; 0.6546 0.3761 0.8817; 0.6551 0.6194 0.1415; 0.6059 0.6093 0.3910; 0.6427 0.6118 0.6425; 0.6158 0.6272 0.8905; 0.5874 0.8625 0.1197; 0.6649 0.8540 0.3720; 0.5862 0.8554 0.6185; 0.6648 0.8668 0.8706; 0.8710 0.1305 0.1376; 0.8538 0.1335 0.3911; 0.8967 0.1359 0.6376; 0.8441 0.1595 0.8794; 0.8408 0.3814 0.1255; 0.9315 0.3946 0.3666; 0.8354 0.3922 0.6243; 0.9205 0.4024 0.8690; 0.9017 0.6235 0.1520; 0.8540 0.6323 0.3997; 0.8920 0.6411 0.6510; 0.8638 0.6384 0.9016; 0.8453 0.8783 0.1381; 0.9153 0.8916 0.3748; 0.8361 0.8980 0.6191; 0.9128 0.8954 0.8792"}}, "run_times": ["tighter r²SCAN+rVV10 relaxations of the phases in our DFT code, 12 runs (94 atoms): 93 to 347 s each on 8 vCPUs (AMD EPYC, Intel Xeon).", "one route's r²SCAN+rVV10 relaxations and elastic bands in our DFT code, with starts and steps from PET-MAD, 3 runs (94 atoms): 2,951 to 4,122 s each on 8 vCPUs (AMD EPYC).", "a search for paths with PET-MAD, and its r²SCAN+rVV10 saddles in our DFT code, 2 runs (94 atoms): 989 to 1,498 s each on 16 vCPUs (AMD EPYC).", "r²SCAN+rVV10 single points in our DFT code, with a search for lower electronic states and Bader charges (94 atoms): 1,165 s on 16 vCPUs (AMD EPYC).", "the phases, bands and saddle relaxed again in r²SCAN, in our DFT code, with steps from PET-MAD (94 atoms): 4,413 s on 8 vCPUs (Intel Xeon).", "tighter r²SCAN relaxations of the phases in our DFT code (94 atoms): 1,218 s on 8 vCPUs (Intel Xeon).", "r²SCAN single points in our DFT code, with a search for lower electronic states (94 atoms): 656 s on 16 vCPUs (AMD EPYC).", "the phases, bands and saddle relaxed again in PBEsol, in our DFT code, with steps from PET-MAD (94 atoms): 4,895 s on 8 vCPUs (AMD EPYC).", "tighter PBEsol relaxations of the phases in our DFT code (94 atoms): 549 s on 8 vCPUs (Intel Xeon).", "PBEsol single points in our DFT code, with a search for lower electronic states (94 atoms): 554 s on 16 vCPUs (Intel Xeon).", "the phases, bands and saddle relaxed again in LDA, in our DFT code, with steps from PET-MAD (94 atoms): 2,602 s on 8 vCPUs (AMD EPYC).", "tighter LDA relaxations of the phases in our DFT code (94 atoms): 364 s on 8 vCPUs (Intel Xeon).", "LDA single points in our DFT code, with a search for lower electronic states (94 atoms): 376 s on 16 vCPUs (AMD EPYC).", "HSE06 single points in our DFT code, with a search for lower electronic states (94 atoms): 152 s on one H200.", "r²SCAN+rVV10 single points in our DFT code, with a search for lower electronic states and Berry phases (94 atoms): 3,022 s on 16 vCPUs (AMD EPYC).", "r²SCAN single points in our DFT code, with a search for lower electronic states and Berry phases (94 atoms): 1,833 s on 16 vCPUs (AMD EPYC).", "PBEsol single points in our DFT code, with a search for lower electronic states and Berry phases (94 atoms): 1,109 s on 16 vCPUs (AMD EPYC).", "LDA single points in our DFT code, with a search for lower electronic states and Berry phases (94 atoms): 1,613 s on 16 vCPUs (AMD EPYC).", "r²SCAN+rVV10 single points in our DFT code, with a search for lower electronic states, 2 runs (94 atoms): 315 to 319 s each on 16 vCPUs (AMD EPYC, Intel Xeon)."]}